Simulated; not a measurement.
{"formula": "FeCr2IrO8", "space_group": "Cmmm", "property": "electric field gradients and quadrupole couplings", "method": {"name": "r²SCAN+U (U = 2.5 eV on Fe and 1 eV on Cr)", "program": "dft", "known_error": "These runs use the DFT code's usual PAW data, as the ground state did."}, "notes": ["The gradients are for atoms at rest. Vzz is the tensor's principal value of largest size. A coupling is the size of eQVzz/h, for the isotope's tabulated quadrupole moment Q (Stone, IAEA, INDC(NDS)-0833, 2021). A site's number counts its element's sites in the structure's order.", "Spin–orbit coupling is left out, which can move the gradients at and beside Ir. In our tests it moved some heavy elements' by next to nothing, and Bi's in Bi₂Se₃ by over half.", "The gradients are those of the magnetic state, whose order, uneven filling of the orbitals or slight distortion can give a site a gradient or an asymmetry that the structure's symmetry forbids. Where it makes a site's atoms differ, the largest is given. An NQR line leaves out the hyperfine field of that order, which would split it.", "The gradient at Ir depends on how its open d shell is filled, which spin–orbit coupling, left out here, can change. In our tests on four salts of Fe with nearly degenerate d orbitals, the splittings were mostly 1.6 to 3 times too large.", "The remaining notes are on the crystal's structure and ground state.", "The magnetic orders were compared without spin–orbit coupling, which is strong on Ir, and can change which is lowest.", "r²SCAN+U can choose the wrong magnetic order, or give one to a crystal that really has none."], "caution": "Some of these results are doubtful; see the notes after them.", "structure": {"cell": {"a": 6.337, "b": 6.371, "c": 5.968}, "sites": [["Fe", "2a", 0, 0, 0], ["Cr", "4l", 0, 0.5, 0.2448], ["Ir", "2d", 0, 0, 0.5], ["O", "4g", 0.3093, 0, 0], ["O", "4h", 0.3037, 0, 0.5], ["O", "8n", 0, 0.2035, 0.2582]], "relaxed_in": "r²SCAN+U (U = 2.5 eV on Fe and 1 eV on Cr)", "starting_structure": "a calculated one from the Alexandria database"}, "values": {"sites": {"Fe": {"Vzz_1e21_V_per_m2": -4.48, "asymmetry": 0.11}, "Cr": {"Vzz_1e21_V_per_m2": -4.24, "asymmetry": 0.23, "isotope": "53Cr", "quadrupole_coupling_size_MHz": 15.4, "highest_NQR_line_MHz": 7.75}, "Ir": {"Vzz_1e21_V_per_m2": -18.8, "asymmetry": 0.75, "Vzz_axis": "along c", "isotope": "191Ir", "quadrupole_coupling_size_MHz": 370, "highest_NQR_line_MHz": 202}, "O1": {"Vzz_1e21_V_per_m2": -2.39, "asymmetry": 0.41, "isotope": "17O", "quadrupole_coupling_size_MHz": 1.48, "highest_NQR_line_MHz": 0.431}, "O2": {"Vzz_1e21_V_per_m2": 5.97, "asymmetry": 0.12, "isotope": "17O", "quadrupole_coupling_size_MHz": 3.69, "highest_NQR_line_MHz": 1.11}, "O3": {"Vzz_1e21_V_per_m2": 6.0, "asymmetry": 0.46, "isotope": "17O", "quadrupole_coupling_size_MHz": 3.72, "highest_NQR_line_MHz": 1.07}}}, "ground_state": {"method": "r²SCAN+U", "program": "dft", "energy_above_hull_meV_per_atom": 40, "magnetic_order": "ferrimagnetic"}, "notes_on_the_results": {"notes": ["By Löwdin's projections in the DFT code, Ir's d orbitals hold 6.74 electrons, and dxy + dx²−y² − (dxz + dyz)/2 − dz² is −0.17, with z along the axis of Vzz. These counts move charge from anions to cations, so they compare only between sites with like neighbours, and to about 0.03 electron. A positive imbalance makes Vzz more positive, but uneven p orbitals, which aren't counted, often outweigh it.", "The gradient at Ir is less sure than the known error says.", "At Fe, Cr, O1, O2 and O3, a coarser mesh of k-points may change the gradient by up to a quarter, or by 0.04 × 10²¹ V/m² where it is small.", "The remaining notes are on the crystal's structure and ground state.", "The electrons with a U may settle in several states, and this is the lowest that a search found in this cell.", "The crystal comes out as a metal with its U, which suits insulators: a U favours moments, and an order of charges or orbitals that would open a gap can be missed."]}, "run_times": {"this_property": ["r²SCAN+U single point with electric field gradients (12 atoms, 1,536 k-points, spin-polarised): 67 s on 16 vCPUs (Intel Xeon).", "r²SCAN+U single point with electric field gradients on a coarser k-mesh as a check (12 atoms, 720 k-points, spin-polarised): 96 s on 4 vCPUs (Intel Xeon).", "r²SCAN+U single point (12 atoms, 720 k-points, spin-polarised): 34 s on 16 vCPUs (AMD EPYC).", "Together these used 33 vCPU-minutes."]}}